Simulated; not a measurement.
{"formula": "AgNb(PO4)2", "space_group": "C2/m", "property": "infrared spectrum", "method": {"name": "r²SCAN, from the harmonic vibrations at Γ and the Born charges", "program": "dft", "known_error": "In our tests of r²SCAN on 200 measured infrared and Raman lines of 41 crystals, half of the frequencies were within 1.6% and nine in ten within 7%, soft ones worst, but no intensity was compared with a measurement."}, "notes": ["By symmetry, the optical modes are 9Ag + 6Bg, seen in Raman spectra alone; and 7Au + 11Bu, seen in infrared spectra alone.", "Only a few kinds of bond are examined in naming a mode's motion, so it may also stretch others.", "The lines are at their harmonic, transverse frequencies. Stability away from Γ wasn't calculated. Intensities are areas, averaged over directions and for a mole of the formula as it's written. A relative one has the largest as 100, and is null where symmetry forbids the line. Brackets give the direction of the field that is absorbed. Only the main shares of the kinetic energy are given.", "The remaining notes are on the crystal's structure and ground state.", "r²SCAN puts Cu's and Ag's filled d levels too high, so such a compound's gap is typically 0.8 to 1.5 eV too narrow, and can close."], "caution": "Some of these results are doubtful; see the notes after them.", "values": {"infrared_active_lines": 18, "strongest_line_cm-1": 897, "its_intensity_km_per_mol": 4405, "total_intensity_km_per_mol": 16025, "highest_polar_longitudinal_frequency_cm-1": 1272, "lines": [{"frequency_cm-1": 43, "symmetry": "Au (∥ b)", "relative_intensity": 0, "raman_active": false, "kinetic_energy": "Ag 72%"}, {"frequency_cm-1": 56, "symmetry": "Bu (⊥ b)", "relative_intensity": 0, "raman_active": false, "kinetic_energy": "Ag 70%"}, {"frequency_cm-1": 58, "symmetry": "Bg", "relative_intensity": null, "raman_active": true, "kinetic_energy": "O 99%", "motion": "turns PO₄ groups"}, {"frequency_cm-1": 124, "symmetry": "Bg", "relative_intensity": null, "raman_active": true, "kinetic_energy": "O 87%", "motion": "turns PO₄ groups"}, {"frequency_cm-1": 128, "symmetry": "Bu (⊥ b)", "relative_intensity": 0, "raman_active": false, "kinetic_energy": "Ag 43%, O 41%"}, {"frequency_cm-1": 146, "symmetry": "Ag", "relative_intensity": null, "raman_active": true, "kinetic_energy": "O 83%, P 17%"}, {"frequency_cm-1": 152, "symmetry": "Au (∥ b)", "relative_intensity": 0, "raman_active": false, "kinetic_energy": "O 96%", "motion": "turns PO₄ groups"}, {"frequency_cm-1": 220, "symmetry": "Au (∥ b)", "relative_intensity": 1, "raman_active": false, "kinetic_energy": "O 99%", "motion": "turns PO₄ groups"}, {"frequency_cm-1": 225, "symmetry": "Bg", "relative_intensity": null, "raman_active": true, "kinetic_energy": "O 93%"}, {"frequency_cm-1": 225, "symmetry": "Bu (⊥ b)", "relative_intensity": 11, "raman_active": false, "kinetic_energy": "O 43%, Nb 40%"}, {"frequency_cm-1": 265, "symmetry": "Ag", "relative_intensity": null, "raman_active": true, "kinetic_energy": "O 75%, P 25%", "motion": "shifts PO₄ groups"}, {"frequency_cm-1": 267, "symmetry": "Au (∥ b)", "relative_intensity": 31, "raman_active": false, "kinetic_energy": "Nb 52%, O 48%"}, {"frequency_cm-1": 305, "symmetry": "Bu (⊥ b)", "relative_intensity": 24, "raman_active": false, "kinetic_energy": "O 63%, Nb 21%"}, {"frequency_cm-1": 359, "symmetry": "Ag", "relative_intensity": null, "raman_active": true, "kinetic_energy": "O 81%, P 19%"}, {"frequency_cm-1": 383, "symmetry": "Au (∥ b)", "relative_intensity": 10, "raman_active": false, "kinetic_energy": "O 96%", "motion": "bends PO₄ groups"}, {"frequency_cm-1": 393, "symmetry": "Bu (⊥ b)", "relative_intensity": 10, "raman_active": false, "kinetic_energy": "O 48%, Nb 46%"}, {"frequency_cm-1": 422, "symmetry": "Bu (⊥ b)", "relative_intensity": 9, "raman_active": false, "kinetic_energy": "O 87%", "motion": "bends PO₄ groups"}, {"frequency_cm-1": 423, "symmetry": "Ag", "relative_intensity": null, "raman_active": true, "kinetic_energy": "O 99%", "motion": "bends PO₄ groups"}, {"frequency_cm-1": 436, "symmetry": "Bg", "relative_intensity": null, "raman_active": true, "kinetic_energy": "O 100%", "motion": "bends PO₄ groups"}, {"frequency_cm-1": 515, "symmetry": "Bu (⊥ b)", "relative_intensity": 4, "raman_active": false, "kinetic_energy": "O 58%, P 36%", "motion": "bends PO₄ groups"}, {"frequency_cm-1": 535, "symmetry": "Ag", "relative_intensity": null, "raman_active": true, "kinetic_energy": "O 69%, P 31%", "motion": "bends PO₄ groups"}, {"frequency_cm-1": 571, "symmetry": "Bg", "relative_intensity": null, "raman_active": true, "kinetic_energy": "O 53%, P 47%", "motion": "bends PO₄ groups"}, {"frequency_cm-1": 592, "symmetry": "Au (∥ b)", "relative_intensity": 0, "raman_active": false, "kinetic_energy": "O 54%, P 36%", "motion": "bends PO₄ groups"}, {"frequency_cm-1": 627, "symmetry": "Ag", "relative_intensity": null, "raman_active": true, "kinetic_energy": "O 63%, P 37%", "motion": "bends PO₄ groups"}, {"frequency_cm-1": 637, "symmetry": "Bu (⊥ b)", "relative_intensity": 5, "raman_active": false, "kinetic_energy": "O 54%, P 37%", "motion": "bends PO₄ groups"}, {"frequency_cm-1": 884, "symmetry": "Bu (⊥ b)", "relative_intensity": 96, "raman_active": false, "kinetic_energy": "O 69%, P 31%", "motion": "stretches P–O antisymmetrically"}, {"frequency_cm-1": 897, "symmetry": "Au (∥ b)", "relative_intensity": 100, "raman_active": false, "kinetic_energy": "O 62%, P 37%", "motion": "stretches P–O antisymmetrically"}, {"frequency_cm-1": 916, "symmetry": "Ag", "relative_intensity": null, "raman_active": true, "kinetic_energy": "O 72%, P 28%", "motion": "stretches P–O antisymmetrically"}, {"frequency_cm-1": 917, "symmetry": "Bg", "relative_intensity": null, "raman_active": true, "kinetic_energy": "O 69%, P 31%", "motion": "stretches P–O antisymmetrically"}, {"frequency_cm-1": 1029, "symmetry": "Bu (⊥ b)", "relative_intensity": 22, "raman_active": false, "kinetic_energy": "O 95%", "motion": "stretches P–O"}, {"frequency_cm-1": 1081, "symmetry": "Ag", "relative_intensity": null, "raman_active": true, "kinetic_energy": "O 100%", "motion": "stretches P–O symmetrically"}, {"frequency_cm-1": 1195, "symmetry": "Bu (⊥ b)", "relative_intensity": 39, "raman_active": false, "kinetic_energy": "O 63%, P 37%", "motion": "stretches P–O antisymmetrically"}, {"frequency_cm-1": 1256, "symmetry": "Ag", "relative_intensity": null, "raman_active": true, "kinetic_energy": "O 58%, P 42%", "motion": "stretches P–O antisymmetrically"}]}, "structure": {"cell": {"a": 8.635, "b": 5.275, "c": 8.038, "beta": 98.95}, "sites": [["Ag", "2a", 0, 0, 0], ["Nb", "2c", 0, 0, 0.5], ["P", "4i", 0.3177, 0, 0.2892], ["O", "4i", 0.1997, 0, 0.4176], ["O", "4i", 0.2401, 0, 0.1112], ["O", "8j", 0.076, 0.2647, 0.6672]], "relaxed_in": "r²SCAN", "starting_structure": "a calculated one from the Alexandria database"}, "ground_state": {"method": "r²SCAN", "program": "dft", "energy_above_hull_meV_per_atom": 16, "magnetic_order": "none"}, "notes_on_the_results": {"notes": ["The second strongest line, at 884 cm⁻¹, is 96% as strong as the strongest, so a small error could make them change places.", "The Born charges, as means over directions and each element's atoms, are 1.12 for Ag, 6.69 for Nb, 4.67 for P and −2.14 for O. A line's dipole needn't follow from the mean Born charges, since their principal values run from 0.60 to 1.71 for Ag, from 5.10 to 7.55 for Nb and from −4.82 to −0.93 for O."]}, "run_times": {"this_property": ["r²SCAN DFPT Γ-point phonons, permittivity and Born charges with their ground state (12 atoms, 96 k-points, further k-points of its own for the field's response): 28 s on 16 vCPUs (AMD EPYC)."]}}